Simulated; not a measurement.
{"formula": "Sr3Al2N4", "space_group": "Pnna", "property": "orbital make-up of the electronic states", "method": {"name": "r²SCAN, with Löwdin's projections of the states", "program": "our DFT code", "known_error": "In our tests on 61 crystals, our DFT code and VASP agreed within 0.05 eV on a centre and 1 point on a share nine times in ten, but another choice of orbitals often changes a share by 10 to 60% of itself, and typically moves a centre by 0.1 eV, or by 0.3 for an early metal's d and 0.7 for a metal's p."}, "notes": ["Our DFT code projects the states on free atoms' orbitals, made orthogonal by Löwdin's method, and our own script averages over energy, so counts and shares are approximate.", "A shell's centre is the mean energy of the middle 80% of its filled states, over all its element's atoms, and its marks are the means around their 10% and 90% points. Its count includes its share of the bonds, so a formally empty shell has one too.", "What a shell has below the lowest energy that is counted, as in the 2s bands of N, O and F, is left out, so its count can be short.", "Energies are from the valence-band top, and states are counted down to −12 eV. A shell may have gaps between its marks, so its centre is a mean and needn't be a level. Weight in a distant band can pull a mark far out, and the centre too.", "The shares of the highest filled and the lowest empty state are means over any states that are degenerate with them. Those within 0.3 eV can differ, since a flatter band nearby can outweigh that state.", "The empty d shell of Sr is projected on for the shares, and not for the counts.", "The d shell of Sr is wide enough to take in part of the neighbours' states, so its weight in the filled states can be too high.", "The remaining notes are on the crystal's structure and ground state.", "The gap in r²SCAN is typically 20 to 30% too narrow, by our tests."], "caution": "Some of these results are doubtful; see the notes after them.", "values": {"filled_shells": {"Al 3p": {"electrons_per_atom": 0.9, "centre_eV": -2.61, "lower_mark_eV": -3.5, "upper_mark_eV": -1.4}, "N 2p": {"electrons_per_atom": 4.7, "centre_eV": -1.65, "lower_mark_eV": -3.7, "upper_mark_eV": -0.4}}, "shares_within_0.3_eV_of_the_valence_band_top_percent": {"N 2p": 87, "Sr 4d": 9, "the rest": 4}, "shares_within_0.3_eV_of_the_conduction_band_bottom_percent": {"Sr 4d": 27, "N 2p": 6, "Al 3p": 2, "the rest": 65}, "shares_of_the_highest_filled_state_percent": {"N 2p": 89, "Sr 4d": 7, "the rest": 4}, "shares_of_the_lowest_empty_state_percent": {"Sr 4d": 21, "N 2p": 2, "Al 3p": 2, "the rest": 75}}, "structure": {"cell": {"a": 5.908, "b": 9.981, "c": 9.565}, "sites": [["Sr", "4c", 0.25, 0, 0.0949], ["Sr", "8e", 0.1167, 0.1551, 0.4151], ["Al", "4c", 0.25, 0, 0.77], ["Al", "4d", 0.6697, 0.25, 0.25], ["N", "8e", 0.0205, 0.0973, 0.6703], ["N", "8e", 0.132, 0.646, 0.6283]], "relaxed_in": "r²SCAN", "starting_structure": "a calculated one from the Materials Project"}, "ground_state": {"method": "r²SCAN", "program": "our DFT code", "energy_above_hull_meV_per_atom": 0, "magnetic_order": "none"}, "notes_on_the_results": {"notes": ["The rest of the states lies in shells that aren't named, such as most elements' outer s, or in no orbital, as between the atoms. At the conduction-band bottom it is so large that the named shells are a poor description. Most metals' empty p shells aren't projected on, so their neighbours' counts and shares take in part of that weight.", "The remaining notes are on the crystal's structure and ground state.", "Learned potentials relaxed some other structures of this formula and put them higher, and DFT didn't calculate them, so one may still be lower."]}, "run_times": {"this_property": ["Our DFT code, r²SCAN single point with density of states, 2 runs (36 atoms, 45 k-points, 360-point k-mesh for the density of states): 69 to 83 s each on 16 vCPUs (AMD EPYC).", "Of these, the runs added for the analysis of the shells (methods run: r²SCAN) used 22 vCPU-minutes.", "Of these, the runs added for the analysis of the band edges (methods run: r²SCAN) used 18 vCPU-minutes.", "A calculation may also rest on runs that weren't added for it."]}}